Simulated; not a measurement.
{"formula": "HfTi2As", "space_group": "Cmcm", "property": "plasma frequency and Fermi velocity", "method": {"name": "r²SCAN", "program": "The DFT code and BoltzTraP2 26.3.1", "known_error": "In our tests on 28 metals, its plasma frequencies missed the measured ones by 13% in the median and were mostly too high, most of all in the magnets Fe and FeSn, at 1.7 and 2.6 times the measured."}, "notes": ["BoltzTraP2 interpolated the bands from 350 irreducible k-points. The sums over the Fermi surface are at 300 K, without spin–orbit coupling. The plasma frequency is Drude's, unscreened. All electrons are taken to have one mean free path λ, which isn't calculated. Correlations that make electrons heavier are left out.", "These are the figures of the magnetic order that is given, and can change much with that order."], "caution": "The crystal's structure or ground state is in some doubt; see the notes after the results.", "values": {"plasma_frequency_eV": 2.62, "rms_fermi_velocity_1e5_m_per_s": 2.81, "resistivity_times_mean_free_path_1e-16_ohm_m2": 21.5, "lowest_plasma_frequency_eV": 1.64, "highest_plasma_frequency_eV": 3.86, "resistivity_times_mean_free_path_along_best_axis_1e-16_ohm_m2": 10.1, "resistivity_times_mean_free_path_along_worst_axis_1e-16_ohm_m2": 52.4}, "structure": {"cell": {"a": 3.514, "b": 9.989, "c": 7.982}, "sites": [["Hf", "4c", 0, 0.0552, 0.25], ["Ti", "8f", 0, 0.3621, 0.0401], ["As", "4c", 0, 0.7705, 0.25]], "relaxed_in": "r²SCAN", "starting_structure": "a calculated one from the Alexandria database"}, "ground_state": {"method": "r²SCAN", "program": "dft", "energy_above_hull_meV_per_atom": 0, "magnetic_order": "antiferromagnetic", "kind_of_order_is_decided_in_this_method": false}, "notes_on_the_results": {"notes": ["The plasma frequency is 3.86 eV along a, 1.74 along c and 1.64 along b, with a root mean square of 2.62. On their own k-mesh, these sums have 0.58 states per eV and atom at the Fermi level.", "The resistivity times λ is 10.1 × 10⁻¹⁶ Ω m² along a, 47.7 along c and 52.4 along b, with a harmonic mean of 21.5.", "The remaining notes are on the crystal's structure and ground state.", "The magnetic order is undecided, since the lowest states are too close to rank with confidence. Only some starts reach its moments, and DFT often gives such a metal moments that the real one lacks, so this one's may not be real."]}, "run_times": {"this_property": ["r²SCAN single point with band energies, 5 runs (16 atoms, 400 k-points, spin-polarised): from 69 s (bands at 60 k-points) to 2.1 min (bands at 320 k-points) on 16 vCPUs (AMD EPYC), summing to 8.0 min.", "BoltzTraP2, band interpolation and Boltzmann transport, 3 runs (16 atoms, 22 bands): from 3 s (60 irreducible k-points) to 7 s (350 irreducible k-points) on 4 vCPUs (AMD EPYC), summing to 15 s.", "Together these used 2.2 vCPU-hours."]}}